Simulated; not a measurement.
{"formula": "CdZn2O3", "space_group": "Cc", "property": "effective masses", "method": {"name": "r²SCAN without spin–orbit coupling or phonons, as the bare bands' conductivity masses, averaged over each edge's carriers at 300 K", "program": "The DFT code and BoltzTraP2 26.3.1"}, "notes": ["A carrier's mass is the harmonic mean over directions.", "The distance to the next band is the least at one k-point, among the states within 0.1 eV of the edge.", "The remaining notes are on the crystal's structure and ground state.", "The gap of an oxide of Zn, Cd, In or tetravalent Sn in r²SCAN is often half the real one."], "caution": "Some of these results are doubtful; see the notes after them.", "values": {"electron_mass_mₑ": 0.14, "electron_masses_by_direction_mₑ": {"at 2° from a": 0.13, "along b": 0.14, "at 2° from the normal to the ab plane": 0.14}, "electron_density_of_states_mass_mₑ": 0.13, "effective_density_of_conduction_states_at_300_K_per_cm3": 1.1e+18, "conduction_bottom_at": "Γ", "distance_to_the_next_conduction_band_eV": 4.54, "hole_mass_mₑ": 1.7, "hole_masses_by_direction_mₑ": {"at 8° from the normal to the bc plane": 1.3, "along b": 1.9, "at 8° from c": 2.1}, "hole_density_of_states_mass_mₑ": 2.9, "effective_density_of_valence_states_at_300_K_per_cm3": 1.3e+20, "valence_top_at": "Γ", "distance_to_the_next_valence_band_eV": 0.0}, "structure": {"cell": {"a": 5.762, "b": 10.077, "c": 5.715, "beta": 108.59}, "sites": [["Cd", "4a", 0, 0.0877, 0], ["Zn", "4a", 0.0005, 0.4177, 0.0065], ["Zn", "4a", 0.0016, 0.2558, 0.5078], ["O", "4a", 0.0988, 0.4189, 0.3712], ["O", "4a", 0.1405, 0.2671, 0.8738], ["O", "4a", 0.143, 0.0985, 0.4027]], "relaxed_in": "r²SCAN", "starting_structure": "a calculated one from the Alexandria database"}, "ground_state": {"method": "r²SCAN", "program": "dft", "energy_above_hull_meV_per_atom": 47, "magnetic_order": "none"}, "notes_on_the_results": {"notes": ["The gap of these bands, 0.57 eV, is well under HSE06's with spin–orbit coupling, 1.70, so a light band's mass is probably too light."], "on_the_method": {"known_error": "These bands' gap is far from HSE06's, which our tests don't cover, and a light band's mass can then be off by a factor of two or more."}}, "run_times": {"this_property": ["r²SCAN single point with band energies, 5 runs (12 atoms, 135 k-points): from 13 s (bands at 100 k-points) to 26 s (bands at 320 k-points) on 16 vCPUs (AMD EPYC), summing to 94 s.", "BoltzTraP2, band interpolation and Boltzmann transport (12 atoms, 5 bands, 619 irreducible k-points): 7 s on 4 vCPUs (AMD EPYC).", "Together these used 26 vCPU-minutes."]}}